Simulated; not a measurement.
{"formula": "BaS3", "space_group": "P-42_1m", "property": "lattice thermal conductivity", "of": {"temperature_K": 600}, "method": {"name": "the phonons' Boltzmann equation with three-phonon, four-phonon and isotope scattering, and wave-like tunnelling between branches, on forces from r²SCAN+rVV10", "program": "The DFT code, phono3py 4.13 and FourPhonon 1.3, with our own scripts for the force constants", "known_error": "In our test of r²SCAN near 300 K on 7 crystals with such strongly damped phonons, it was typically a factor of 1.4 from the measured value, and mostly too low."}, "notes": ["The conductivity is a mean over directions, for the perfect lattice as it is at 0 K, whether or not that survives to this temperature.", "The force constants were fitted to the forces in 140 randomly displaced supercells, with Born charges found by perturbation theory with r²SCAN.", "The strongest bonds set the cubic forces' share, which says little of a loosely held atom.", "The carriers' medians are weighted by the heat that each mode carries, and that of the free path needn't be the product of the other two. These medians follow whichever modes still carry the heat, so more scattering can raise them.", "Branches are counted from the lowest at each wavevector.", "The phonons' mesh has 1,377 wavevectors, and a listed mode's share of the heat is that of all its equivalent wavevectors together. The modes nearest Γ also stand for the longer waves that the mesh misses, so their shares, and those of the lowest frequencies, depend on the mesh.", "Tunnelling between branches is in the conductivity, and is left out of the shares of the heat and of the medians.", "The grains' walls are taken to scatter every phonon.", "An element's sites are numbered in the order in which the structure lists them.", "Wavevectors q are in the reciprocal axes of the conventional cell.", "The remaining notes are on the crystal's structure and ground state.", "The gap in r²SCAN+rVV10 is typically 20 to 30% too narrow, by our tests."], "caution": "Some of these results are doubtful; see the notes after them.", "structure": {"cell": {"a": 6.874, "c": 4.16}, "sites": [["Ba", "2a", 0, 0, 0], ["S", "2c", 0, 0.5, 0.2069], ["S", "4e", 0.1797, 0.6797, 0.4775]], "relaxed_in": "r²SCAN+rVV10", "starting_structure": "a calculated one from the Materials Project"}, "values": {"conductivity_W_per_m_K": 1.1, "conductivity_by_axis_W_per_m_K": {"a": 1.2, "b": 1.2, "c": 1.1}, "isotopically_pure_conductivity_W_per_m_K": 1.1, "conductivity_in_100_nm_grains_W_per_m_K": 0.84, "frequency_below_which_heat_is_carried_in_100_nm_grains_cm-1": {"50%": 51, "90%": 92}, "percent_of_heat_by_the_lowest_three_branches_in_100_nm_grains": 73, "lattice_thermal_diffusivity_mm2_per_s": 0.68, "isochoric_heat_capacity_MJ_per_m3_K": 1.64, "heat_carriers": {"median_free_path_nm": 16, "median_speed_km_per_s": 2.5, "median_lifetime_ps": 5.2, "percent_of_heat_capacity_that_carries_half_the_heat": 0.47}, "frequency_below_which_heat_is_carried_cm-1": {"50%": 37, "90%": 85}, "percent_of_heat_by_frequency_cm-1": {"0 to 20": 19, "20 to 40": 33, "40 to 60": 20, "60 to 80": 15, "80 to 100": 7, "100 to 120": 3, "over 120": 2}, "percent_of_heat_by_branch": {"1": 25, "2": 19, "3": 36, "4": 6, "5": 6, "6": 3, "7 to 24": 5}, "modes_that_carry_the_most_heat": [{"branch": 3, "at": "q = (1/9, 0, 0)", "equivalent_wavevectors": 4, "frequency_cm-1": 22, "speed_km_per_s": 4.1, "lifetime_ps": 61, "percent_of_heat": 12.2}, {"branch": 1, "at": "q = (1/9, 0, 1/17)", "equivalent_wavevectors": 8, "frequency_cm-1": 17, "speed_km_per_s": 2.3, "lifetime_ps": 56, "percent_of_heat": 5.7}, {"branch": 3, "at": "q = (0, 0, 1/17)", "equivalent_wavevectors": 2, "frequency_cm-1": 20, "speed_km_per_s": 4.2, "lifetime_ps": 40, "percent_of_heat": 3.5}, {"branch": 3, "at": "q = (1/9, 1/9, 0)", "equivalent_wavevectors": 4, "frequency_cm-1": 37, "speed_km_per_s": 4.6, "lifetime_ps": 11, "percent_of_heat": 2.3}, {"branch": 2, "at": "q = (1/9, 0, 1/17)", "equivalent_wavevectors": 8, "frequency_cm-1": 21, "speed_km_per_s": 2.9, "lifetime_ps": 14, "percent_of_heat": 2.3}, {"branch": 2, "at": "q = (1/9, 0, 0)", "equivalent_wavevectors": 4, "frequency_cm-1": 17, "speed_km_per_s": 3.1, "lifetime_ps": 19, "percent_of_heat": 2.2}, {"branch": 1, "at": "q = (1/9, 1/9, 0)", "equivalent_wavevectors": 4, "frequency_cm-1": 15, "speed_km_per_s": 1.9, "lifetime_ps": 58, "percent_of_heat": 2.0}, {"branch": 1, "at": "q = (1/9, 0, 0)", "equivalent_wavevectors": 4, "frequency_cm-1": 15, "speed_km_per_s": 2.7, "lifetime_ps": 21, "percent_of_heat": 1.8}], "heat_capacity_weighted_anharmonic_linewidth_percent_of_frequency": 7.7, "that_linewidth_without_four_phonon_scattering_percent": 5.1, "cubic_forces_at_classical_thermal_displacements_percent_of_harmonic": 29, "four_phonon_percent_of_heat_carrying_phonons_scattering": 13, "tunnelling_percent_of_conductivity": 11}, "ground_state": {"method": "r²SCAN+rVV10", "program": "dft", "energy_above_hull_meV_per_atom": 0, "magnetic_order": "none"}, "notes_on_the_results": {"notes": ["The conductivity would be 14% higher without four-phonon scattering, and unchanged in the relaxation-time approximation.", "Our own correction for the longest sound waves, which phono3py's mesh samples poorly, gives 14% of the conductivity.", "Tunnelling isn't calculated again for the mean values without four-phonon scattering, with one isotope of each element and in grains, but is held at 0.12 W/(m K).", "By the fitted force constants, the lowest optical mode at Γ is 76 cm⁻¹, moving the atoms mostly along c, with 98% of its kinetic energy on Ba; and the lowest mode of the waves that double the cell, at M, is 42 cm⁻¹, moving the atoms mostly perpendicular to c, with 89% of its kinetic energy on Ba and 11% on S (11% on S2).", "At 600 K its phonons are strongly damped. Heat then also shifts their frequencies, which is left out, and can change the value by a third or more.", "A separate calculation of its harmonic spectrum, by frozen waves, found no imaginary mode at its own wavevectors.", "The remaining notes are on the crystal's structure and ground state.", "Learned potentials relaxed some other structures of this formula and put them higher, and DFT didn't calculate them, so one may still be lower."]}, "run_times": {"this_property": ["Drawing of randomly displaced supercells: 2 s on 4 vCPUs (AMD EPYC).", "r²SCAN+rVV10 single point, 110 runs: from 4 s (32 atoms, 2×2×2 k-mesh) to 20 s (40 atoms, 3×3×3 k-mesh) on 16 vCPUs (AMD EPYC), summing to 16 min.", "r²SCAN+rVV10 single point, 34 runs: from 9 s (24 atoms, 2×2×2 k-mesh) to 16 s (24 atoms, 12 k-points) on 4 vCPUs (AMD EPYC), summing to 7.3 min.", "r²SCAN DFPT permittivity and Born charges with their ground state (8 atoms, 72 k-points, further k-points of its own for the field's response): 54 s on 4 vCPUs (Intel Xeon).", "phono3py and FourPhonon, phonon Boltzmann transport with three-phonon scattering and randomly sampled four-phonon processes, after a fit of force constants to given forces (8 atoms, 1,377 three-phonon q-points): 4.9 min on 16 vCPUs (Intel Xeon).", "Together these used 6.1 vCPU-hours."]}}